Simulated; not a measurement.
{"formula": "CsLiMnSe2", "space_group": "I-4m2", "property": "effective masses", "method": {"name": "r²SCAN+rVV10 without spin–orbit coupling or phonons, as the bare bands' conductivity masses, averaged over each edge's carriers at 300 K", "program": "The DFT code and BoltzTraP2 26.3.1", "known_error": "We have no test on magnets, whose masses depend strongly on the functional."}, "notes": ["A carrier's mass is the harmonic mean over directions.", "The distance to the next band is the least at one k-point, among the states within 0.1 eV of the edge.", "The masses are averaged over magnetic domains.", "The moments are held in their order, which a real crystal may have lost at 300 K. Another order, even of nearly the same energy, can halve or double a heavy mass.", "The remaining notes are on the crystal's structure and ground state.", "Without a U, the gap in r²SCAN+rVV10 of a compound with moments on an open d shell can be several times too narrow.", "r²SCAN+rVV10 can choose the wrong magnetic order, or give one to a crystal that really has none."], "structure": {"cell": {"a": 4.264, "c": 14.447}, "sites": [["Cs", "2a", 0, 0, 0], ["Li", "2c", 0, 0.5, 0.25], ["Mn", "2d", 0, 0.5, 0.75], ["Se", "4e", 0, 0, 0.3465]], "relaxed_in": "r²SCAN+rVV10", "starting_structure": "a calculated one, made by putting other elements into a structure from the Materials Project or the Crystallography Open Database and relaxing it with the learned potential PET-OMat"}, "values": {"electron_mass_mₑ": 1.6, "electron_masses_by_direction_mₑ": {"in the ab plane": 1.1, "along c": 11}, "electron_density_of_states_mass_mₑ": 2.9, "effective_density_of_conduction_states_at_300_K_per_cm3": 1.2e+20, "distance_to_the_next_conduction_band_of_its_spin_eV": 0.0, "hole_mass_mₑ": 1.1, "hole_masses_by_direction_mₑ": {"in the ab plane": 1.4, "along c": 0.81}, "hole_density_of_states_mass_mₑ": 1.1, "effective_density_of_valence_states_at_300_K_per_cm3": 2.8e+19, "distance_to_the_next_valence_band_of_its_spin_eV": 0.46}, "ground_state": {"method": "r²SCAN+rVV10", "program": "dft", "energy_above_hull_meV_per_atom": 0, "magnetic_order": "antiferromagnetic"}, "notes_on_the_results": {"notes": ["The magnetic cell is twice as large as the crystal's primitive cell. That folds the bands, so the next band can be the same one, brought from another wavevector."]}, "run_times": {"this_property": ["r²SCAN+rVV10 single point with band energies, 6 runs (10 atoms, 144 k-points, spin-polarised): from 10 s (bands at 11 k-points) to 94 s (bands at 320 k-points) on 16 vCPUs (Intel Xeon), summing to 4.9 min.", "BoltzTraP2, band interpolation and Boltzmann transport (10 atoms, 10 bands, 513 irreducible k-points): 17 s on 4 vCPUs (AMD EPYC).", "Together these used 80 vCPU-minutes."]}}